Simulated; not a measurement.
{"formula": "PrCo2P2", "space_group": "I4/mmm", "property": "orbital make-up of the electronic states", "method": {"name": "r²SCAN, with Löwdin's projections of the states", "program": "our DFT code", "known_error": "In our tests on 61 crystals, our DFT code and VASP agreed within 0.05 eV on a centre and 1 point on a share nine times in ten, but another choice of orbitals often changes a share by 10 to 60% of itself, and typically moves a centre by 0.1 eV, or by 0.3 for an early metal's d and 0.7 for a metal's p."}, "notes": ["Our DFT code projects the states on free atoms' orbitals, made orthogonal by Löwdin's method, and our own script averages over energy, so counts and shares are approximate.", "A shell's centre is the mean energy of the middle 80% of its filled states, over all its element's atoms, and its marks are the means around their 10% and 90% points. Its count includes its share of the bonds, so a formally empty shell has one too.", "Energies are from the Fermi level, and states are counted down to −12 eV, or −17 for Pr 5d and P 3p. A shell may have gaps between its marks, so its centre is a mean and needn't be a level. Weight in a distant band can pull a mark far out, and the centre too.", "Densities of states are of both spins, and are converged to about 5%, except beside narrow peaks and in dips. Those at the Fermi level are averaged over about 0.1 eV, so beside a steep edge they take in its tail.", "The rest of the states lies in shells that aren't named, such as most elements' outer s, or in no orbital, as between the atoms. Most metals' empty p shells aren't projected on, so their neighbours' counts and shares take in part of that weight.", "The d shell of Pr is wide enough to take in part of the neighbours' states, so its weight in the filled states and at the Fermi level can be too high.", "The remaining notes are on the crystal's structure and ground state.", "Pr is calculated as trivalent, with its 4f electrons held in the core, so their moment and levels are left out. Its PAW file is pslibrary's, regenerated with an added f projector that was set by agreement with VASP.", "r²SCAN puts the magnetic metals Cr, Fe and Co too low in energy beside many of their compounds, so one that has been made can seem unstable, most of all where that element is among its competing phases.", "r²SCAN can give a metal moments that are too large, or that the real one lacks, and can choose the wrong order."], "caution": "The crystal's structure or ground state is in some doubt; see the notes after the results.", "structure": {"cell": {"a": 3.849, "c": 10.407}, "sites": [["Pr", "2a", 0, 0, 0], ["Co", "4d", 0, 0.5, 0.25], ["P", "4e", 0, 0, 0.3545]], "relaxed_in": "r²SCAN", "starting_structure": "a calculated one from the Materials Project"}, "values": {"filled_shells": {"Pr 5d": {"electrons_per_atom": 2.4, "centre_eV": -3.05, "lower_mark_eV": null, "upper_mark_eV": -0.4}, "Co 3d": {"electrons_per_atom": 8.0, "centre_eV": -2.32, "lower_mark_eV": -4.7, "upper_mark_eV": -0.8}, "P 3p": {"electrons_per_atom": 3.7, "centre_eV": -4.63, "lower_mark_eV": -6.3, "upper_mark_eV": -2.0}}, "states_at_the_fermi_level_per_eV_per_atom": 0.47, "mean_states_per_eV_per_atom_in_ranges_from_the_fermi_level": {"−1.5 to 0 eV": 0.86, "−0.3 to 0 eV": 0.54, "0 to 0.3 eV": 0.46, "0 to 1.5 eV": 0.52}, "shares_at_the_fermi_level_percent": {"Co 3d": 47, "P 3p": 22, "Pr 5d": 21, "the rest": 9}, "states_at_the_fermi_level_per_eV_per_atom_of_its_element": {"Pr 5d": 0.49, "Co 3d": 0.55, "P 3p": 0.26}}, "ground_state": {"method": "r²SCAN", "program": "our DFT code", "energy_above_hull_meV_per_atom": 1, "magnetic_order_without_4f_moments": "ferromagnetic"}, "notes_on_the_results": {"notes": ["Part of Pr 5d lies far down, among the s bands, which pull its lower mark down to −9.3 eV, so that isn't given as a value.", "Within 1.5 eV of the Fermi level the density of states, per eV and atom and averaged over about 0.1 eV, is highest (1.39) at the lower end of that range. Within 1.5 eV of the Fermi level it is lowest (0.34) at +0.45 eV.", "The remaining notes are on the crystal's structure and ground state.", "Learned potentials relaxed some other structures of this formula and put them higher, and DFT didn't calculate them, so one may still be lower."]}, "run_times": {"this_property": ["Our DFT code, r²SCAN single point with density of states (5 atoms, 10×10×10 k-mesh, 18×18×18 k-mesh for the density of states, spin-polarised): 25 s on 16 vCPUs (AMD EPYC)."]}}